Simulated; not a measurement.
{"formula": "Rb2CO3", "space_group": "P2_1/c", "property": "relaxed structure and ground state", "method": {"name": "PBE", "program": "VASP 6.6.1", "in_general": "The crystal is relaxed with density functional theory in VASP, a plane-wave PAW code, using PBE, a GGA functional, with spin. DFT starts from a learned potential's guess (PET-MAD or PET-OMat) where that lies near the starting structure, and from the starting structure too where the guess goes far. A few collinear magnetic orders are tried wherever a moment survives, and the relaxation keeps the starting symmetry unless such an order lowers it. All this is at 0 K, for perfectly ordered crystals, without zero-point energy, spin–orbit coupling, a Hubbard U or long-range dispersion forces. VASP gives the energies, forces and stresses, and our own optimiser moves the atoms and the cell, with the stress corrected for the finite cutoff."}, "values": {"volume_Å3_per_atom": 19.4, "density_g_per_cm3": 3.29, "formation_energy_eV_per_atom": -1.742, "band_gap_eV": 3.22, "least_direct_gap_eV": 3.22, "magnetic_order": "none"}, "structure": {"cell": {"a": 5.97, "b": 10.159, "c": 7.71, "beta": 95.33}, "sites": [["Rb", "4e", 0.2434, 0.2228, 0.4787], ["Rb", "4e", 0.2578, 0.5818, 0.3217], ["C", "4e", 0.2483, 0.5843, 0.737], ["O", "4e", 0.0714, 0.6397, 0.7914], ["O", "4e", 0.2416, 0.0392, 0.1894], ["O", "4e", 0.4324, 0.652, 0.7262]], "relaxed_in": "PBE", "starting_structure": "a measured one from the Crystallography Open Database", "before_relaxation": {"space_group": "P2_1/c", "cell": {"a": 5.875, "b": 10.129, "c": 7.307, "beta": 97.29}, "sites": [["Rb", "4e", 0.2386, 0.2344, 0.4765], ["Rb", "4e", 0.2568, 0.5824, 0.2965], ["C", "4e", 0.2623, 0.5824, 0.7557], ["O", "4e", 0.1015, 0.6343, 0.8344], ["O", "4e", 0.2449, 0.0373, 0.1994], ["O", "4e", 0.4406, 0.6501, 0.7333]]}}, "measured": ["Measured at an unlisted temperature: a = 5.875 Å, b = 10.129 Å, c = 7.307 Å and β = 97.29° (Chemistry - A European Journal 11, 1119, 2005; COD 1536449). The relaxed volume is 8.0% larger. In the measured cell, the relaxed fractional coordinates put the farthest atom 0.34 Å from its measured place. One Rb atom's nearest Rb in the measured crystal lies at 3.65 Å, and in the relaxed one those two lie 3.88 Å apart. Either the calculation or the measurement may be at fault, since published coordinates are often much less sure than the cell."], "notes_on_the_results": {"notes": ["Relaxed Rb₂CO₃: space group P2_1/c, 24 atoms in the primitive cell, 19.40 Å³ per atom, 3.29 g/cm³", "Neighbours: Rb1 has 6 O at 2.83 to 3.02 Å [RbO₆ octahedron, angles 79 to 113°]. Rb2 has 8 O at 3.01 to 3.27 Å and 1 C at 3.21 Å [3 more C at 3.45 to 3.46 Å]. C has 3 O (1 at 1.30 and 2 at 1.31 Å) and 1 Rb at 3.21 Å. O1 has 1 C at 1.30 Å and 4 Rb at 2.83 to 3.06 Å. O2 has 1 C at 1.31 Å and 5 Rb at 2.91 to 3.10 Å. O3 has 1 C at 1.31 Å and 5 Rb at 2.90 to 3.27 Å. The shortest Rb–Rb distance is 3.78 Å.", "DFT ends in this structure both from the starting structure and from a learned potential's guess.", "Formation energy: −1.742 eV per atom, from bcc Rb (space group Im-3m), graphite (space group P6_3/mmc) and O₂ molecules.", "Magnetism: no moments survive from a start with parallel spins.", "Band gap (PBE): 3.22 eV, direct, at Γ."]}, "run_times": {"this_calculation": ["VASP, PBE single point, 3 runs (24 atoms): from 2.1 min to 3.9 min (both of those: 12 k-points, spin-polarised, light settings) on 32 vCPUs (AMD EPYC), summing to 9.8 min.", "The learned potential PET-OMat, finite-difference Hessian to precondition DFT's relaxation, 3 runs (24 atoms): 10 to 11 s each on 4 vCPUs (Intel Xeon), summing to 31 s.", "VASP, PBE relaxation, 3 runs (24 atoms): from 2.5 min (8 k-points, 3 steps) to 9.2 min (8 k-points, 10 steps) on 32 vCPUs, summing to 18 min.", "VASP, PBE single point with band energies (24 atoms, 24 k-points, bands at 80 k-points): 5.1 min on 32 vCPUs (AMD EPYC).", "Together these used 18 vCPU-hours."]}}